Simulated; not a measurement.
{"series": "Guests making the same hops into vacancies of amorphous Co₆₉W₁₄P₁₇: hop 3, between sites of Co", "what_changes": "the guest", "about": "These values are gathered from the members' own records, and the series may have further members that aren't given here. A pair of members is compared in the methods that have both. The methods disagree on it if two put it in opposite orders, each by more than any stated margin, and it's otherwise too close to tell if one is within that margin. Signs are counted likewise. A percentage is null where the mean size is within the margin. Agreement between methods doesn't show that they're right.", "quantities": [{"quantity": "the energy of putting the guest on that site, against both elements, in eV", "methods_and_checks": ["Plane-wave PAW DFT, on paths that a learned potential proposed, in cells of 100 to 120 atoms that learned potentials quenched. The other methods are single points on them, and PBEsol's and RPBE's are scaled to their own volumes. This missed its check. In 16 cases in Pd–Cu–Si and Fe–Ni–B glasses, changes between guests in the main method's mean activation over the host's own atom were set against those in measured activation energies of diffusion (as tabulated by Faupel et al., Rev. Mod. Phys., 2003). They were off by a mean of 0.92 eV, or 105% of their measured size, and 20 of the 45 over 0.3 eV had the right sign. No barrier, binding, substitution energy or vacancy's energy was checked by itself. Sites differ, and one guest's barriers in one host scatter by a median 60% of their mean."]}, {"quantity": "the guest's binding to the vacancy, positive where they attract, in eV", "methods_and_checks": ["Plane-wave PAW DFT, on paths that a learned potential proposed, in cells of 100 to 120 atoms that learned potentials quenched. The other methods are single points on them, and PBEsol's and RPBE's are scaled to their own volumes. This missed its check. In 16 cases in Pd–Cu–Si and Fe–Ni–B glasses, changes between guests in the main method's mean activation over the host's own atom were set against those in measured activation energies of diffusion (as tabulated by Faupel et al., Rev. Mod. Phys., 2003). They were off by a mean of 0.92 eV, or 105% of their measured size, and 20 of the 45 over 0.3 eV had the right sign. No barrier, binding, substitution energy or vacancy's energy was checked by itself. Sites differ, and one guest's barriers in one host scatter by a median 60% of their mean."], "members": [{"member": "Li"}, {"member": "Be"}, {"member": "B"}, {"member": "Na"}, {"member": "Mg"}, {"member": "Al"}, {"member": "Si"}, {"member": "P"}, {"member": "K"}, {"member": "Ti"}, {"member": "Cr"}, {"member": "Mn"}, {"member": "Fe"}, {"member": "Ni"}, {"member": "Cu"}, {"member": "Zn"}, {"member": "Ga"}, {"member": "Ge"}, {"member": "Y"}, {"member": "Zr"}, {"member": "Nb"}, {"member": "Mo"}, {"member": "Ru"}, {"member": "Rh"}, {"member": "Pd"}, {"member": "Ag"}, {"member": "In"}, {"member": "Sn"}, {"member": "Sb"}, {"member": "La"}, {"member": "Hf"}, {"member": "Ta"}, {"member": "W"}, {"member": "Re"}, {"member": "Ir"}, {"member": "Pt"}, {"member": "Au"}, {"member": "Bi"}]}, {"quantity": "the hop's barrier, in eV", "methods_and_checks": ["Plane-wave PAW DFT, on paths that a learned potential proposed, in cells of 100 to 120 atoms that learned potentials quenched. The other methods are single points on them, and PBEsol's and RPBE's are scaled to their own volumes. This missed its check. In 16 cases in Pd–Cu–Si and Fe–Ni–B glasses, changes between guests in the main method's mean activation over the host's own atom were set against those in measured activation energies of diffusion (as tabulated by Faupel et al., Rev. Mod. Phys., 2003). They were off by a mean of 0.92 eV, or 105% of their measured size, and 20 of the 45 over 0.3 eV had the right sign. No barrier, binding, substitution energy or vacancy's energy was checked by itself. Sites differ, and one guest's barriers in one host scatter by a median 60% of their mean."], "members": [{"member": "Li"}, {"member": "Be"}, {"member": "B"}, {"member": "Na"}, {"member": "Mg"}, {"member": "Al"}, {"member": "Si"}, {"member": "P"}, {"member": "K"}, {"member": "Ti"}, {"member": "Cr"}, {"member": "Mn"}, {"member": "Fe"}, {"member": "Co"}, {"member": "Ni"}, {"member": "Cu"}, {"member": "Zn"}, {"member": "Ga"}, {"member": "Ge"}, {"member": "Y"}, {"member": "Zr"}, {"member": "Nb"}, {"member": "Mo"}, {"member": "Ru"}, {"member": "Rh"}, {"member": "Pd"}, {"member": "Ag"}, {"member": "In"}, {"member": "Sn"}, {"member": "Sb"}, {"member": "La"}, {"member": "Hf"}, {"member": "Ta"}, {"member": "W"}, {"member": "Re"}, {"member": "Ir"}, {"member": "Pt"}, {"member": "Au"}, {"member": "Bi"}]}, {"quantity": "the energy of forming the vacancy beside the guest and making the hop, over that for the host's own atom, in eV", "methods_and_checks": ["Plane-wave PAW DFT, on paths that a learned potential proposed, in cells of 100 to 120 atoms that learned potentials quenched. The other methods are single points on them, and PBEsol's and RPBE's are scaled to their own volumes. This missed its check. In 16 cases in Pd–Cu–Si and Fe–Ni–B glasses, changes between guests in the main method's mean activation over the host's own atom were set against those in measured activation energies of diffusion (as tabulated by Faupel et al., Rev. Mod. Phys., 2003). They were off by a mean of 0.92 eV, or 105% of their measured size, and 20 of the 45 over 0.3 eV had the right sign. No barrier, binding, substitution energy or vacancy's energy was checked by itself. Sites differ, and one guest's barriers in one host scatter by a median 60% of their mean."], "members": [{"member": "Li"}, {"member": "Be"}, {"member": "B"}, {"member": "Na"}, {"member": "Mg"}, {"member": "Al"}, {"member": "Si"}, {"member": "P"}, {"member": "K"}, {"member": "Ti"}, {"member": "Cr"}, {"member": "Mn"}, {"member": "Fe"}, {"member": "Ni"}, {"member": "Cu"}, {"member": "Zn"}, {"member": "Ga"}, {"member": "Ge"}, {"member": "Y"}, {"member": "Zr"}, {"member": "Nb"}, {"member": "Mo"}, {"member": "Ru"}, {"member": "Rh"}, {"member": "Pd"}, {"member": "Ag"}, {"member": "In"}, {"member": "Sn"}, {"member": "Sb"}, {"member": "La"}, {"member": "Hf"}, {"member": "Ta"}, {"member": "W"}, {"member": "Re"}, {"member": "Ir"}, {"member": "Pt"}, {"member": "Au"}, {"member": "Bi"}]}]}